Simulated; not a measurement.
{"fragment": "SiCl4", "formula": "SiCl4", "face": "Mo(321)", "about": "Part of a network of reactions for the thermal atomic layer deposition of Mo on itself. The slab was cut from the crystal at rev-vdW-DF2's lattice (a = 3.149 Å), and is 8.2 Å thick, with its lowest 45% of atoms held. It has narrow (110) terraces, between close-packed steps. In rev-vdW-DF2's tests of this slab with Cl, CO and an adatom, a finer k-mesh than the energies' moved an energy of adsorption by up to 0.02 eV (0.9%), a wider cell (where the site was the same) by 0.010 eV (0.5%), and more held layers by 0.007 eV (0.4%), where the percentages are of those energies' mean size.", "method": "Plane-wave PAW DFT. rev-vdW-DF2 made the structures and vibrations, from starts that learned potentials proposed, and r²SCAN+rVV10, optB88-vdW and RPBE are single points on those structures. optB88-vdW is close kin to rev-vdW-DF2, so their agreement shows little, and RPBE has no dispersion, so it binds large fragments too weakly. A star marks what is adsorbed. Each fragment is alone in its cell on a clean face, where a film that grows is crowded and rough. Energies are electronic, with no zero-point energy unless they say so. The slab is Mo66, with its lowest 30 atoms held, in a cell of 1.11 nm² by 27.5 Å, with a dipole correction. Its k-mesh is 2×2 shifted for structures and 3×3 for energies, which are extrapolated from a Gaussian smearing of 0.2 eV. Each energy had a search for lower electronic states. rev-vdW-DF2's also tested for a magnet, and the other methods have spin only where it found one. Free molecules and solids were relaxed in rev-vdW-DF2 too, in cells and meshes of their own, and each method has one cutoff for them and the slab. Atoms count as bonded within 1.22 times the sum of their covalent radii plus 0.1 Å, and hollows of different stacking aren't told apart. Wavenumbers are with the slab held still, so by the reduced mass the stretch of a bond to one of its atoms is too low, by up to about half where that atom is much the lighter.", "search": "The learned potential PET-MAD relaxed 112 starts, which were made by bringing the free molecule down onto the face, so a form that lies behind a barrier isn't among them. It then tried 96 changes to the lowest. Another learned potential relaxed 144 more starts. DFT relaxed 5 of the proposed structures.", "known_errors": ["Against 9 binding energies of H, O and small molecules on Ru, Rh and Ir, derived from measurements, the mean absolute error was 0.33 eV (29% of the mean size) in rev-vdW-DF2, 0.49 (43%) in r²SCAN+rVV10, 0.33 (29%) in optB88-vdW and 0.29 (25%) in RPBE. In rev-vdW-DF2, all of them were too strong. RPBE's error is mostly that of NH₃ and two alkanes, which it binds too weakly or not at all. In rev-vdW-DF2, 7 differences between them of over 0.2 eV (0.61 on average) were 25% off, and 100% had the right sign. So rev-vdW-DF2 missed our pass mark (0.2 eV and 25%, with differences under 50% off and 85% right in sign). Trends between faces are barely tested. No measured case had a halogen, a precursor or a large ligand, or was on Mo or a compound.", "A random 75 early fragments were searched again, about three times as hard and from another seed. In rev-vdW-DF2 that found a state over 0.1 eV lower (3% of a mean formation energy) in 6 of them, by at most 0.8 eV. The larger ones among them had had about 50 to 65 starts on PET-MAD, where later ones have 112."], "adsorption_energy_eV": {"reaction": "SiCl4(g) → SiCl4*", "rev-vdW-DF2": -0.78, "r²SCAN+rVV10": -0.89, "optB88-vdW": -0.86, "RPBE": 0.21, "range": "1.10 eV, 161% of their mean size (0.11 eV without RPBE)", "signs": "differ, but only by RPBE's"}, "formation_energy_eV": {"reaction": "4 HCl(g) + SiH4(g) → SiCl4* + 4 H2(g)", "rev-vdW-DF2": -3.94, "r²SCAN+rVV10": -4.22, "optB88-vdW": -4.11, "RPBE": -2.54, "range": "1.68 eV, 45% of their mean size (0.28 eV without RPBE)", "signs": "agree"}, "desorption": {"about": "Whole, by detailed balance with an ideal gas, assuming that every collision sticks with no barrier, on 15 sites a nm². It may react sooner. The adsorbate's atoms vibrate harmonically on a rigid slab, with imaginary modes and those under 50 cm⁻¹ raised to that, which understates the entropy of what is loosely bound.", "°C": [200, 300, 400], "rev-vdW-DF2_zero_point_change_on_adsorbing_eV": -0.0, "free_energy_of_adsorption_at_10_Pa_eV": {"rev-vdW-DF2": [0.38, 0.61, 0.83], "r²SCAN+rVV10": [0.27, 0.5, 0.72], "optB88-vdW": [0.31, 0.53, 0.76]}, "log10_rate_constant_per_s": {"rev-vdW-DF2": [7.9, 9.1, 10.0], "r²SCAN+rVV10": [6.6, 8.1, 9.1], "optB88-vdW": [7.1, 8.4, 9.4], "range": [1.3, 1.0, 0.9]}, "unbound_at_this_structure_or_too_weakly_bound_for_a_rate_in": ["RPBE"]}, "in_rev-vdW-DF2": {"bonded": "Cl to 1 Mo (×2)", "bonds_to_the_slab_Å": {"Cl3–Mo(s)": [2.61], "Cl4–Mo(s)": [2.61]}, "own_bonds_Å": {"Cl1–Si2": 2.05, "Si2–Cl3": 2.12, "Si2–Cl4": 2.11, "Si2–Cl5": 2.04}, "bader_charge_e": -0.24, "bader_charges_e": {"Cl1": -0.71, "Si2": 2.69, "Cl3": -0.74, "Cl4": -0.74, "Cl5": -0.74}, "work_function_eV": {"clean": 4.45, "with_it": 3.96}, "d_band_centre_of_the_bonded_atoms_when_clean_eV": -0.15, "largest_move_of_a_slab_atom_Å": 0.13, "wavenumbers_cm-1": "19 23 37 42 79 85 143 147 158 172 186 268 464 526 576", "poses_and_their_eV_above_it_on_the_structures_mesh": [["Cl to 1 Mo (×2)", 0.0], ["Cl to 1 Mo (×2)", 0.06]], "structure_Å": "Cl1 0.00 0.00 5.36; Si2 0.09 0.05 3.32; Cl3 -1.86 0.28 2.53; Cl4 0.80 -1.80 2.59; Cl5 1.27 1.57 2.65; Mo(s) -1.75 -0.41 0.01; Mo(s) 0.32 -2.31 0.07"}, "doubts": ["Some of these results are doubtful; see the notes after them."], "notes_on_the_results": {"doubts": ["In DFT 1 of its 5 starts didn't stay whole, and the lowest of those became SiCl* + 3 Cl*, so this minimum may be a high and short-lived one, whose energy is no guide to how strongly the face binds it."]}, "run_times": ["a search for a fragment's poses with the learned potential PET-MAD (71 atoms): 446 s on 16 vCPUs (Intel Xeon).", "relaxations with a learned potential, and not DFT (71 atoms): 11 s on one shared H100.", "rev-vdW-DF2 relaxation of a slab, 6 runs (66 to 71 atoms): 29 to 555 s each on 16 vCPUs (AMD EPYC, Intel Xeon).", "rev-vdW-DF2 single point on a slab, with a search for lower electronic states, 3 runs (66 to 71 atoms): 27 to 1,825 s each on 16 vCPUs (AMD EPYC, Intel Xeon).", "r²SCAN+rVV10 single point on a slab, with a search for lower electronic states, 2 runs (66 to 71 atoms): 185 to 190 s each on 16 vCPUs (AMD EPYC).", "optB88-vdW single point on a slab, with a search for lower electronic states, 2 runs (66 to 71 atoms): 40 to 108 s each on 16 vCPUs (AMD EPYC, Intel Xeon).", "RPBE single point on a slab, with a search for lower electronic states, 2 runs (66 to 71 atoms): 35 to 213 s each on 16 vCPUs (AMD EPYC, Intel Xeon).", "rev-vdW-DF2 force constants of an adsorbate by finite differences in the DFT code (71 atoms): 482 s on 16 vCPUs (AMD EPYC)."]}